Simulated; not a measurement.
{"formula": "LiLa2ReO6", "space_group": "P2_1/c", "property": "phonon spectrum", "method": {"name": "harmonic phonons by finite displacements in r²SCAN", "program": "The DFT code for the forces and phonopy 4.13 for the interpolation, with our own scripts for the force constants and sums", "known_error": "In our tests of r²SCAN on magnetic insulators, mostly with a U, the highest optical frequency at Γ, without any longitudinal shift, was typically 1% from the measured one and at worst 35% (17 crystals), and the entropy, which lacks the spins' part, up to 22% too low (4)."}, "notes": ["The force constants are from frozen waves at 8 distinct wavevectors, on a superlattice that is at least 11 Å across.", "Its magnetic state has less symmetry than its space group, as has any distortion that comes with it, which can split modes, and where it makes two kinds of one named point, the softer is listed.", "The LO–TO splitting is from Born charges and ε∞ found by perturbation theory with PBEsol+U, on the crystal as relaxed in PBEsol+U, with a U of 2.5 eV on Re, so the longitudinal modes and the highest frequency are less sure than the rest.", "The sums over the modes are given whether or not the crystal survives to each temperature, and leave out anharmonicity, thermal expansion and the spins' part.", "An instability between the calculated wavevectors could be missed, as could a weak one to a uniform strain.", "The Debye temperature is that of a Debye spectrum with the same mean frequency, and can lie far from the usual one, which rests on the sound waves.", "The dispersion's lines are in the reciprocal axes of the conventional cell, and run from Γ up to the wave that doubles the primitive cell. A point with * is interpolated, which is least sure for the lowest branches, and can make a real mode imaginary. At ζ = 0 the longitudinal modes have their shift for that direction. The moments make some equivalent directions unlike. Each line is only one of those, and its indices don't say which.", "Wavevectors q are in the reciprocal axes of the conventional cell.", "The values leave out spin–orbit coupling.", "The remaining notes are on the crystal's structure and ground state.", "The magnetic orders were compared without spin–orbit coupling, which is strong on Re, and can change which is lowest.", "r²SCAN can choose the wrong magnetic order, or give one to a crystal that really has none."], "caution": "The crystal's structure or ground state is in some doubt; see the notes after the results.", "structure": {"cell": {"a": 5.603, "b": 5.715, "c": 9.555, "beta": 125.19}, "sites": [["Li", "2a", 0, 0, 0], ["La", "4e", 0.2337, 0.0508, 0.747], ["Re", "2d", 0.5, 0, 0.5], ["O", "4e", 0.1653, 0.1995, 0.4541], ["O", "4e", 0.2637, 0.7224, 0.4551], ["O", "4e", 0.3449, 0.0192, 0.259]], "relaxed_in": "r²SCAN", "starting_structure": "a calculated one from the Materials Project"}, "values": {"has_imaginary_modes": false, "highest_frequency_cm-1": 726, "optical_frequencies_at_gamma_cm-1": [66, 88, 89, 93, 95, 125, 133, 135, 138, 139, 139, 148, 160, 161, 166, 177, 192, 201, 235, 237, 241, 265, 275, 279, 280, 287, 299, 302, 308, 310, 318, 319, 329, 332, 344, 348, 359, 359, 375, 384, 407, 421, 425, 432, 440, 525, 529, 538, 551, 557, 560, 565, 575, 616, 633, 669, 726], "frequencies_at_zone_boundary_cm-1": {"q = (0, 0, 1/2)": [52, 52, 60, 60, 95, 95, 105, 105, 110, 110, 123, 123, 142, 143, 154, 154, 175, 176, 186, 188, 207, 208, 244, 245, 267, 269, 282, 285, 294, 294, 306, 311, 315, 316, 327, 327, 355, 358, 360, 360, 374, 375, 410, 411, 422, 424, 449, 449, 526, 528, 549, 551, 556, 559, 576, 580, 642, 643, 701, 703], "q = (1/2, 1/2, 1/2)": [52, 53, 72, 73, 86, 87, 92, 92, 99, 99, 135, 135, 139, 139, 147, 148, 160, 160, 193, 196, 225, 226, 241, 243, 268, 269, 269, 271, 286, 289, 310, 312, 314, 315, 322, 325, 342, 345, 364, 368, 369, 371, 397, 398, 426, 427, 463, 466, 538, 538, 552, 558, 568, 569, 608, 608, 610, 616, 681, 708], "q = (0, 1/2, 1/2)": [57, 58, 72, 73, 77, 79, 102, 103, 103, 103, 135, 135, 139, 139, 150, 151, 162, 163, 191, 193, 205, 207, 250, 252, 261, 262, 286, 287, 288, 289, 321, 322, 324, 325, 336, 339, 339, 343, 366, 369, 369, 370, 398, 403, 435, 436, 470, 472, 499, 500, 525, 525, 570, 573, 579, 586, 659, 660, 687, 693], "q = (0, 1/2, 0)": [59, 60, 67, 68, 92, 92, 101, 102, 107, 108, 121, 121, 138, 139, 155, 155, 161, 161, 193, 195, 210, 211, 248, 250, 266, 267, 278, 280, 291, 291, 307, 307, 320, 325, 345, 347, 354, 356, 360, 361, 371, 372, 391, 391, 430, 432, 463, 463, 503, 505, 545, 552, 570, 573, 589, 590, 637, 639, 694, 697], "q = (1/2, 0, 1/2)": [60, 61, 67, 68, 81, 82, 104, 104, 114, 114, 125, 125, 141, 141, 149, 150, 165, 165, 185, 186, 207, 208, 235, 237, 266, 267, 282, 282, 288, 290, 309, 309, 313, 315, 331, 334, 359, 362, 364, 365, 372, 373, 418, 418, 437, 437, 450, 451, 504, 504, 556, 565, 570, 573, 590, 593, 626, 628, 696, 698], "q = (1/2, 0, 0)": [61, 63, 72, 82, 93, 94, 96, 99, 99, 108, 113, 130, 140, 143, 151, 153, 158, 165, 180, 189, 192, 216, 244, 253, 253, 267, 282, 288, 290, 299, 305, 310, 315, 320, 335, 348, 350, 359, 367, 368, 369, 373, 411, 413, 429, 436, 468, 476, 490, 504, 535, 546, 567, 568, 584, 589, 650, 652, 689, 694], "q = (1/2, 1/2, 0)": [62, 62, 69, 70, 83, 83, 88, 88, 102, 102, 127, 127, 143, 144, 151, 152, 163, 164, 198, 198, 203, 204, 237, 237, 258, 259, 283, 285, 296, 296, 300, 300, 314, 314, 323, 324, 354, 358, 364, 365, 384, 386, 402, 406, 425, 428, 451, 452, 536, 538, 550, 554, 579, 582, 582, 587, 631, 633, 687, 691]}, "dispersion_cm-1": {"(ζ, 0, 0)": {"ζ = 0": [0, 0, 0, 66, 88, 89, 93, 95, 125, 133, 135, 138, 139, 146, 148, 161, 166, 177, 182, 192, 201, 235, 237, 248, 265, 275, 279, 280, 287, 302, 302, 308, 316, 319, 322, 329, 337, 344, 359, 359, 374, 384, 407, 418, 421, 432, 440, 471, 525, 538, 542, 551, 560, 565, 574, 616, 623, 633, 669, 726], "ζ = 1/4*": [48, 54, 68, 71, 85, 86, 93, 106, 116, 120, 120, 127, 140, 142, 146, 160, 165, 167, 182, 190, 197, 221, 244, 249, 256, 279, 280, 283, 291, 296, 304, 307, 313, 316, 329, 337, 346, 353, 363, 368, 374, 380, 410, 413, 429, 433, 446, 470, 509, 517, 549, 554, 562, 577, 577, 586, 631, 645, 681, 714], "ζ = 1/2": [61, 63, 72, 82, 93, 94, 96, 99, 99, 108, 113, 130, 140, 143, 151, 153, 158, 165, 180, 189, 192, 216, 244, 253, 253, 267, 282, 288, 290, 299, 305, 310, 315, 320, 335, 348, 350, 359, 367, 368, 369, 373, 411, 413, 429, 436, 468, 476, 490, 504, 535, 546, 567, 568, 584, 589, 650, 652, 689, 694]}, "(0, ζ, 0)": {"ζ = 0": [0, 0, 0, 66, 88, 89, 93, 95, 125, 135, 138, 138, 139, 139, 159, 160, 161, 177, 181, 192, 201, 237, 239, 242, 275, 277, 279, 287, 291, 299, 302, 309, 310, 318, 328, 332, 344, 348, 352, 359, 368, 375, 407, 421, 425, 432, 436, 460, 529, 537, 538, 551, 557, 560, 575, 608, 633, 642, 669, 726], "ζ = 1/4*": [36, 43, 47, 67, 83, 94, 95, 98, 119, 120, 130, 134, 139, 141, 152, 158, 162, 171, 186, 192, 203, 225, 242, 251, 268, 270, 283, 287, 288, 293, 303, 307, 319, 329, 335, 336, 343, 351, 355, 363, 367, 381, 396, 406, 416, 440, 456, 461, 511, 518, 544, 554, 561, 571, 578, 603, 637, 639, 674, 718], "ζ = 1/2": [59, 60, 67, 68, 92, 92, 101, 102, 107, 108, 121, 121, 138, 139, 155, 155, 161, 161, 193, 195, 210, 211, 248, 250, 266, 267, 278, 280, 291, 291, 307, 307, 320, 325, 345, 347, 354, 356, 360, 361, 371, 372, 391, 391, 430, 432, 463, 463, 503, 505, 545, 552, 570, 573, 589, 590, 637, 639, 694, 697]}, "(0, 0, ζ)": {"ζ = 0": [0, 0, 0, 66, 88, 89, 93, 95, 125, 133, 138, 139, 139, 147, 148, 161, 166, 177, 179, 192, 201, 235, 237, 242, 265, 275, 279, 280, 288, 302, 306, 309, 316, 319, 322, 330, 344, 348, 359, 359, 373, 384, 407, 415, 421, 432, 440, 466, 525, 530, 538, 551, 560, 560, 565, 616, 633, 650, 669, 726], "ζ = 1/4*": [28, 32, 52, 67, 78, 90, 96, 104, 120, 127, 127, 135, 142, 144, 150, 157, 168, 179, 182, 191, 201, 223, 239, 246, 269, 270, 277, 286, 288, 300, 307, 312, 314, 317, 323, 329, 348, 351, 360, 363, 373, 380, 409, 413, 421, 429, 442, 460, 526, 529, 541, 553, 557, 563, 565, 599, 639, 647, 680, 720], "ζ = 1/2": [52, 52, 60, 60, 95, 95, 105, 105, 110, 110, 123, 123, 142, 143, 154, 154, 175, 176, 186, 188, 207, 208, 244, 245, 267, 269, 282, 285, 294, 294, 306, 311, 315, 316, 327, 327, 355, 358, 360, 360, 374, 375, 410, 411, 422, 424, 449, 449, 526, 528, 549, 551, 556, 559, 576, 580, 642, 643, 701, 703]}}, "density_of_states": {"bin_width_cm-1": 40, "percent_of_modes": [1, 7, 10, 10, 7, 4, 7, 11, 8, 7, 5, 4, 2, 5, 6, 2, 2, 3, 0]}, "mean_frequency_cm-1": 313, "mean_frequency_by_element_cm-1": {"Li": 330, "La": 124, "Re": 183, "O": 394}, "debye_temperature_of_the_mean_frequency_K": 600, "widest_gap_cm-1": 14, "branch_groups": [{"branches": 48, "range_cm-1": [0, 476], "kinetic_energy_percent": {"O": 52, "La": 25, "Li": 12, "Re": 11}}, {"branches": 10, "range_cm-1": [490, 660], "kinetic_energy_percent": {"O": 92}}, {"branches": 2, "range_cm-1": [669, 726], "kinetic_energy_percent": {"O": 100}}], "zero_point_energy_meV_per_atom": 58.1, "vibrational_free_energy_meV_per_atom": {"50 K": 58, "100 K": 56, "200 K": 45, "298 K": 25, "600 K": -72, "1000 K": -256}, "vibrational_entropy_J_per_K_mol_atoms": {"50 K": 1.9, "100 K": 6.3, "200 K": 15.2, "298 K": 22.5, "600 K": 38.0, "1000 K": 50.2}, "isochoric_heat_capacity_J_per_K_mol_atoms": {"50 K": 3.9, "100 K": 9.2, "200 K": 16.5, "298 K": 20.1, "600 K": 23.5, "1000 K": 24.4}, "isochoric_specific_heat_at_298_K_J_per_g_K": 0.355, "mean_on_site_force_constant_N_per_m": {"Li": 47, "La": 167, "Re": 582, "O": 171}, "rms_displacement_along_one_axis_at_298_K_Å": {"Li": 0.124, "La": 0.082, "Re": 0.065, "O": 0.091}, "rms_displacement_along_one_axis_at_0_K_Å": {"Li": 0.089, "La": 0.035, "Re": 0.028, "O": 0.058}, "rms_displacement_by_axis_at_298_K_Å": {"Li": {"a": 0.131, "b": 0.128, "c": 0.114}, "La": {"a": 0.085, "b": 0.084, "c": 0.079}, "Re": {"a": 0.064, "b": 0.066, "c": 0.064}, "O": {"a": 0.091, "b": 0.093, "c": 0.089}}}, "ground_state": {"method": "r²SCAN", "program": "dft", "energy_above_hull_meV_per_atom": 35, "magnetic_order": "antiferromagnetic"}, "notes_on_the_results": {"notes": ["The optical frequencies at Γ are without the shift of the longitudinal modes, which takes none above the highest.", "The zone's boundary is listed only where a wave doubles the cell. The softest mode there has 53% of its kinetic energy on La, 33% on Re and 14% on O, and moves the atoms mostly along a.", "The forces are those of its calculated antiferromagnetic order at 0 K.", "The remaining notes are on the crystal's structure and ground state.", "Without a U, the gap in r²SCAN of a compound with moments on an open d shell can be several times too narrow."]}, "run_times": {"this_property": ["r²SCAN single point, 289 runs (spin-polarised): from 62 s (40 atoms, 128 k-points) to 4.4 min (80 atoms, 64 k-points) on 16 vCPUs (AMD EPYC), summing to 14 h.", "PBEsol+U single point, 4 runs (40 atoms, spin-polarised): from 13 s (16 k-points) to 52 s (96 k-points) on 16 vCPUs (AMD EPYC), summing to 2.3 min.", "PBEsol+U search for the lowest filling of the orbitals (40 atoms, 8 k-points, spin-polarised, light settings): 6.7 min on 4 vCPUs (AMD EPYC).", "PBEsol+U relaxation (40 atoms, 36 k-points, spin-polarised, 8 steps): 51 s on 16 vCPUs (AMD EPYC).", "PBEsol+U single point with band energies, 2 runs (40 atoms, 90 k-points, spin-polarised): 75 s (bands at 36 k-points) and 2.2 min (bands at 176 k-points) on 16 vCPUs (AMD EPYC).", "PBEsol+U DFPT permittivity and Born charges with their ground state (40 atoms, 90 k-points, further k-points of its own for the field's response, spin-polarised): 6.1 min on 16 vCPUs (AMD EPYC).", "phonopy, phonon spectrum and thermal properties from given force constants (20 atoms): 9 s on 4 vCPUs (AMD EPYC).", "phonopy, phonon density of states from given force constants (20 atoms): 4 s on 4 vCPUs (AMD EPYC).", "phonopy, phonon dispersion from given force constants (20 atoms): 2 s on 4 vCPUs (AMD EPYC).", "Together these used 223 vCPU-hours."]}}